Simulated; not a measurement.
{"formula": "TiRh", "space_group": "P4/mmm", "property": "relaxed structure and ground state", "method": {"name": "r²SCAN+rVV10", "program": "dft", "in_general": "The crystal is relaxed with density functional theory in a plane-wave PAW code, using r²SCAN+rVV10, with spin. That is r²SCAN, a meta-GGA functional, with the nonlocal rVV10 term for dispersion forces. DFT starts from a learned potential's guess (PET-MAD or PET-OMat) where that lies near the starting structure, and from the starting structure too where the guess goes far. A few collinear magnetic orders are tried wherever a moment survives, and the relaxation keeps the starting symmetry unless such an order lowers it. All this is at 0 K, for perfectly ordered crystals, without zero-point energy, spin–orbit coupling or a Hubbard U."}, "values": {"volume_Å3_per_atom": 14.59, "density_g_per_cm3": 8.58, "formation_energy_eV_per_atom": -0.786, "cohesive_energy_eV_per_atom": 6.16, "band_gap_eV": 0.0, "magnetic_order": "antiferromagnetic", "net_spin_moment_μB_per_formula_unit": 0.0, "largest_atomic_spin_moment_μB": 0.26}, "structure": {"cell": {"a": 2.936, "c": 3.385}, "sites": [["Ti", "1a", 0, 0, 0], ["Rh", "1d", 0.5, 0.5, 0.5]], "relaxed_in": "r²SCAN+rVV10", "starting_structure": "a calculated one from the Materials Project", "before_relaxation": {"space_group": "P4/mmm", "cell": {"a": 2.941, "c": 3.411}, "sites": [["Ti", "1a", 0, 0, 0], ["Rh", "1d", 0.5, 0.5, 0.5]]}}, "notes_on_the_results": {"notes": ["Relaxed TiRh: space group P4/mmm, 2 atoms in the primitive cell, 14.59 Å³ per atom, 8.58 g/cm³", "Neighbours: Ti has 8 Rh at 2.68 Å and 6 Ti (4 at 2.94 and 2 at 3.38 Å). Rh has 8 Ti at 2.68 Å and 4 Rh at 2.94 Å [cuboctahedron].", "Formation energy: −0.786 eV per atom, from ω-Ti (space group P6/mmm, lower in r²SCAN+rVV10 than its usual form) and fcc Rh (space group Fm-3m).", "Magnetism: undecided, since the lowest states are too close to rank with confidence. The results here are for one of them, which is antiferromagnetic, with no net moment. Spins are parallel out to 2.94 Å, and opposed in all of the Ti–Ti pairs at 3.38 Å and in none at 4.15 Å. The spins form alternating (001) layers, 3.4 Å apart. The moments within atomic spheres, whose radii are about 0.4 of each atom's shortest bond and so grow with it, are Ti ±0.26 μB. DFT often gives a metal weak moments that the real one lacks, so these may not be real.", "This is the lowest state found from seven collinear starts. On the structure relaxed from parallel spins, rougher runs with fewer k-points give the states these energies in meV per Ti, by the share of Ti–Ti pairs that are opposed: this order (all at 3.38 Å), −1.7; no moments, 0. With each relaxed and with the full k-points, this state lies 1.6 meV per Ti below the state without moments.", "Band gap (r²SCAN+rVV10): none, so it is a metal. The density of states at the Fermi level, averaged over about 0.1 eV, is 1.12 per eV per atom."]}, "run_times": {"this_calculation": ["r²SCAN+rVV10 single point, 9 runs: from 4 s (2 atoms, 288 k-points, spin-polarised) to 8 s (4 atoms, 882 k-points, spin-polarised, light settings) on 4 vCPUs, summing to 51 s.", "r²SCAN+rVV10 single point (4 atoms, 1,000 k-points, spin-polarised, light settings): 6 s on 16 vCPUs (AMD EPYC).", "r²SCAN+rVV10 relaxation (2 atoms, 2,880 k-points, 6 steps): 9 s on 4 vCPUs (Intel Xeon).", "r²SCAN+rVV10 relaxation, 4 runs: from 7 s to 10 s (both of those: 2 atoms, 7,220 k-points, spin-polarised, 4 steps) on 16 vCPUs (AMD EPYC), summing to 35 s.", "r²SCAN+rVV10 single point with band energies (4 atoms, 3,610 k-points, bands at 325 k-points, spin-polarised): 23 s on 16 vCPUs (AMD EPYC).", "Together these used 21 vCPU-minutes."]}}